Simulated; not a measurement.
{"formula": "Co3Bi2Se2", "space_group": "C2/m", "property": "magnetic ground state among collinear orders", "method": {"name": "r²SCAN+rVV10", "program": "dft", "known_error": "On metals of V to Ni other than oxides and halides in our tests, it told rightly whether a magnet has a net moment or is an antiferromagnet in 82 of 96, made strong magnets' net moments 14% too large on average, and gave moments to 13 of 22 that have no magnetic order. Its competing phases and elements may have used any of our builds. Put on one zero, their energies agreed within 0.13 meV per atom in nine of ten, but about one magnetic run in fifty ended in another state."}, "notes": ["The moments are spins alone, and a site's is that within a sphere whose radius is about 0.4 of its atom's shortest bond.", "A label such as Co1 counts that element's sites, in the structure's order.", "The values with spin–orbit coupling rest on a further run, with no atom moved and the spins started along c. All the others leave it out.", "Plain r²SCAN's moments in the antiferromagnetic metals that we tested were about right where the measured ones are large, but 1 to 2 μB too high where those are about 2 μB or less. Plain r²SCAN also gives moments, small or large, to many metals that have no magnetic order.", "r²SCAN puts the magnetic metals Cr, Fe and Co too low in energy beside many of their compounds, so this crystal's energy above the hull may be too high."], "caution": "Some of these results are doubtful; see the notes after them.", "structure": {"cell": {"a": 10.509, "b": 8.147, "c": 8.364, "beta": 128.75}, "sites": [["Co", "4e", 0.25, 0.25, 0], ["Co", "4g", 0, 0.2415, 0], ["Co", "4i", 0.2085, 0, 0.1523], ["Bi", "4i", 0.0034, 0, 0.7583], ["Bi", "4i", 0.4878, 0, 0.2085], ["Se", "8j", 0.2273, 0.2443, 0.7056]], "relaxed_in": "r²SCAN+rVV10", "starting_structure": "a guess, made by putting other elements into another crystal's structure, and relaxing or resizing it with learned potentials"}, "values": {"magnetic_order": "antiferromagnetic", "kind_of_order_is_decided_in_this_method": true, "net_moment_μB_per_formula_unit": 0.0, "site_moments_μB": {"Co1": [1.32, -1.32], "Co2": [1.16, -1.16], "Co3": [0.85, -0.85], "Bi1": [0.06, -0.06], "Bi2": [0.11, -0.11]}, "with_spin_orbit": {"sizes_of_spin_moments_μB": {"Co": {"from": 0.86, "to": 1.34}}}, "without_it_on_the_same_k_points": {"sizes_of_spin_moments_μB": {"Co": {"from": 0.84, "to": 1.31}}}, "list_of_orders": [{"order": "the ground state's order (spins opposed in none of the Co1–Co3 pairs at 2.59 Å, none of the Co2–Co3 pairs at 2.61 Å, none of the Co2–Co2 pairs at 3.94 Å and 1/3 of the Co3–Co3 pairs at 5.17 Å)", "energy_meV_per_magnetic_atom": -6.6}, {"order": "parallel spins", "energy_meV_per_magnetic_atom": 0}, {"order": "spins opposed in half of the Co1–Co3 pairs at 2.59 Å, half of the Co2–Co3 pairs at 2.61 Å, all of the Co2–Co2 pairs at 3.94 Å and 1/3 of the Co3–Co3 pairs at 5.17 Å", "energy_meV_per_magnetic_atom": 7.2}, {"order": "spins opposed in all of the Co1–Co3 pairs at 2.59 Å, half of the Co2–Co3 pairs at 2.61 Å, all of the Co2–Co2 pairs at 3.94 Å and none of the Co3–Co3 pairs at 5.17 Å (0.2 to 1.2 μB on Co)", "energy_meV_per_magnetic_atom": 49}]}, "ground_state": {"method": "r²SCAN+rVV10", "program": "dft", "energy_above_hull_meV_per_atom": 133}, "notes_on_the_results": {"notes": ["By their coarse meshes of k-points, the list's energies can be several meV off.", "Spins are parallel out to 4.91 Å, and opposed in 1/3 of the Co3–Co3 pairs at 5.16 Å and in none of the Co1–Co1 pairs at 5.25 Å. The spins form (001) layers 1.0 to 4.5 Å apart, three up and three down.", "This is the lowest state found from 23 collinear starts. The list's distances and energies, per Co, are from rougher runs with fewer k-points, on the structure relaxed from parallel spins. With the two compared states relaxed and with the full k-points, this state lies 6.9 meV per Co below parallel spins. The list leaves out further states, from +15.6 up."]}}